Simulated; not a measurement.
{"formula": "TiMnRu2", "space_group": "Fm-3m", "property": "magnetic moments under pressure", "method": {"name": "r²SCAN, from cells of slightly less and more volume with the shape and atoms relaxed, at 0 K", "program": "dft", "known_error": "In our tests of r²SCAN on three strongly magnetic metals, the net moment's fall with pressure was within 12% of the measured one in two of them, but three times too small in YFe₂, and in 29 crystals whose d ln m/d ln V was 1 or more, another meta-GGA found no magnetic order in half, and typically differed by a factor of two in the rest."}, "notes": ["The remaining notes are on the crystal's structure and ground state.", "r²SCAN can give a metal moments that are too large, or that the real one lacks, and can choose the wrong order."], "caution": "The crystal's structure or ground state is in some doubt; see the notes after the results.", "values": {"log_moment_slope_with_log_volume": 0.7, "hydrostatic_bulk_modulus_GPa": 213}, "structure": {"cell": {"a": 6.07}, "sites": [["Ti", "4a", 0, 0, 0], ["Mn", "4b", 0.5, 0.5, 0.5], ["Ru", "8c", 0.25, 0.25, 0.25]], "relaxed_in": "r²SCAN", "starting_structure": "a calculated one from the Alexandria database"}, "ground_state": {"method": "r²SCAN", "program": "dft", "energy_above_hull_meV_per_atom": 32, "magnetic_order": "antiferromagnetic"}, "notes_on_the_results": {"notes": ["With 2% less and more volume (steps of 0.02 in ln V), and the shape and atoms relaxed, in the same magnetic order, the pressure changes by +4.45 and −4.06 GPa, which is a bulk modulus of 213 GPa.", "The integral of the spin density's size, which is 1.12 μB per atom, changes by −1.39% when squeezed and by +1.40% when stretched, so d ln m/d ln V is 0.70.", "The remaining notes are on the crystal's structure and ground state.", "In its magnetic order, a distortion strains the crystal by up to 0.4%, which is averaged out in the structure that is given."]}, "run_times": {"this_property": ["r²SCAN relaxation in a fixed cell, 5 runs (8 atoms, 864 k-points, spin-polarised): from 18 s (1 step) to 55 s (3 steps) on 16 vCPUs (Intel Xeon), summing to 2.6 min."]}}